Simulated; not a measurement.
{"formula": "CaLa2Mg5", "space_group": "I4/mmm", "property": "orbital make-up of the electronic states", "method": {"name": "r²SCAN, with Löwdin's projections of the states", "program": "our DFT code", "known_error": "In our tests on 61 crystals, our DFT code and VASP agreed within 0.05 eV on a centre and 1 point on a share nine times in ten, but another choice of orbitals often changes a share by 10 to 60% of itself, and typically moves a centre by 0.1 eV, or by 0.3 for an early metal's d and 0.7 for a metal's p."}, "notes": ["Our DFT code projects the states on free atoms' orbitals, made orthogonal by Löwdin's method, and our own script averages over energy, so counts and shares are approximate.", "A shell's centre is the mean energy of the middle 80% of its filled states, over all its element's atoms, and its marks are the means around their 10% and 90% points. Its count includes its share of the bonds, so a formally empty shell has one too.", "Energies are from the Fermi level, and states are counted down to −12 eV, or −17 for La 5d. A shell may have gaps between its marks, so its centre is a mean and needn't be a level. Weight in a distant band can pull a mark far out, and the centre too.", "Densities of states are of both spins, and are converged to about 5%, except beside narrow peaks and in dips. Those at the Fermi level are averaged over about 0.1 eV, so beside a steep edge they take in its tail.", "The rest of the states lies in shells that aren't named, such as most elements' outer s, or in no orbital, as between the atoms. Most metals' empty p shells aren't projected on, so their neighbours' counts and shares take in part of that weight.", "The empty d shell of Ca is projected on for the shares, and not for the counts.", "The d shells of Ca and La are wide enough to take in part of the neighbours' states, so their weight in the filled states and at the Fermi level can be too high.", "The f shell of La is empty in the free atom, so its count is mixed in from other states, and its weight in the filled states and at the Fermi level depends much on the projection."], "caution": "The crystal's structure or ground state is in some doubt; see the notes after the results.", "structure": {"cell": {"a": 5.189, "c": 17.169}, "sites": [["Ca", "2a", 0, 0, 0], ["La", "4e", 0, 0, 0.2609], ["Mg", "2b", 0, 0, 0.5], ["Mg", "8g", 0, 0.5, 0.1133]], "relaxed_in": "r²SCAN", "starting_structure": "a calculated one from the Alexandria database"}, "values": {"filled_shells": {"La 5d": {"electrons_per_atom": 2.9, "centre_eV": -1.05, "lower_mark_eV": -2.6, "upper_mark_eV": -0.2}, "La 4f": {"electrons_per_atom": 0.1, "centre_eV": -0.58, "lower_mark_eV": -1.7, "upper_mark_eV": -0.1}}, "states_at_the_fermi_level_per_eV_per_atom": 0.77, "mean_states_per_eV_per_atom_in_ranges_from_the_fermi_level": {"−1.5 to 0 eV": 0.72, "−0.3 to 0 eV": 0.93, "0 to 0.3 eV": 0.64, "0 to 1.5 eV": 0.7}, "shares_at_the_fermi_level_percent": {"La 5d": 49, "Ca 3d": 11, "La 4f": 4, "the rest": 37}, "states_at_the_fermi_level_per_eV_per_atom_of_its_element": {"Ca 3d": 0.68, "La 5d": 1.49, "La 4f": 0.12}}, "ground_state": {"method": "r²SCAN", "program": "our DFT code", "energy_above_hull_meV_per_atom": 63, "magnetic_order": "ferromagnetic", "kind_of_order_is_decided_in_this_method": false}, "repeats": [{"of": "the analysis of the shells", "report": ["Our own script projected VASP's r²SCAN states of our DFT code's structure on free atoms' orbitals, made orthogonal by Löwdin's method, so counts and shares are approximate.", "Filled states per atom, of the shells that this analysis covers, with their centre, and in brackets their mean energies around the 10% and the 90% mark: La 5d, 2.9 electrons at −1.04 eV (−2.56 to −0.17); La 4f, 0.1 electrons at −0.60 eV (−1.77 to −0.09).", "Energies are from the Fermi level, and states are counted down to −12 eV, or −17 for La 5d. A shell may have gaps between its marks, and a little weight in a distant band can pull either one far out. The d shell of La is wide enough to take in part of its neighbours' states, so its count can be too high. The f shell of La is empty in the free atom, so what is counted in it is mixed in from other states, and depends much on the projection."]}, {"of": "the analysis of the Fermi level", "report": ["Our own script projected VASP's r²SCAN states of our DFT code's structure on free atoms' orbitals, made orthogonal by Löwdin's method, so counts and shares are approximate.", "States at the Fermi level, per eV and per atom of each element: Ca 3d 0.652, La 5d 1.458 and La 4f 0.115. So the states there are 11% Ca 3d, 49% La 5d, 4% La 4f and 36% in other orbitals. The d shells of Ca and La are wide enough to take in part of their neighbours' states, so their shares can be too high. The f shell of La is empty in the free atom, so its share depends much on the projection.", "All the states, of both spins, per eV and atom: 0.740 at the Fermi level. Below it they average 0.931 over 0.3 eV and 0.722 over 1.5 eV, and above it 0.640 and 0.700.", "Within 1.5 eV of the Fermi level, and averaged over about 0.1 eV, that density is highest (1.17) at the upper end of that range. It is lowest (0.38) at the lower end of that range."]}], "notes_on_the_results": {"notes": ["Within 1.5 eV of the Fermi level the density of states, per eV and atom and averaged over about 0.1 eV, is highest (1.18) at the upper end of that range. Within 1.5 eV of the Fermi level it is lowest (0.38) at the lower end of that range.", "The remaining notes are on the crystal's structure and ground state.", "The magnetic order is undecided, since the lowest states are too close to rank with confidence. DFT often gives a metal weak moments that the real one lacks, so this one's may not be real."]}, "run_times": {"this_property": ["Our DFT code, r²SCAN single point with density of states, 2 runs (8 atoms, 7×7×7 k-mesh, 13×13×13 k-mesh for the density of states, spin-polarised): 33 to 52 s each on 16 vCPUs (AMD EPYC).", "Of these, the runs added for the analysis of the shells (methods run: r²SCAN) used 14 vCPU-minutes.", "Of these, the runs added for the analysis of the Fermi level (methods run: r²SCAN) used 8.8 vCPU-minutes.", "A calculation may also rest on runs that weren't added for it."]}}